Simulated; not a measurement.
{"subject": "Diffusion of Cu in place of Co, with one Co vacancy, along the coincidence interface of Si-terminated CoSi2(111) with β-Si3N4(0001)", "series": ["Vacancies, alone or with a guest, diffusing along the coincidence interface of Si-terminated CoSi2(111) with β-Si3N4(0001), in which the moving element changes", "Diffusion of Cu in place of Co, with one Co vacancy, along interfaces of CoSi2 (fluorite), in which the liner or cap changes"], "method": "Plane-wave PAW r²SCAN, at a cutoff of 510 eV, with no spin–orbit coupling, zero-point energy, tunnelling or entropy. The periodic cell has 116 sites and one defect, 7.5 Å from its images. Its size is fixed, as are the atoms at its second interface, 15.3 Å away through the CoSi2 and 12.0 Å on the other side. The perfect crystal's cell has 96 sites, and meshes that are about as dense. A learned potential proposed the defect's forms and the hops between them, some of several atoms at once, from 4.5 Å into the CoSi2, where heights are negative, to 1.0 Å beyond the interface. The guest wasn't tried on the sites of the Si3N4 or inside that, where it may lie lower. An optimiser of ours then relaxed on r²SCAN's forces the forms that might be lowest, and the forms and saddles of the lowest routes, aiming at 0.03 eV/Å, on 6 k-points and with a Gaussian smearing of 0.25 eV. Those runs had no spin. It passed by those of the host's hops that the potential, corrected by the case's DFT results, put about 0.3 eV or more under their route's top. For some lesser hop it found only a path that stays under the route's top, and no saddle. Hops in which atoms pass from site to site in a ring round the cell, or that take an antisite about half its width from the rest of the defect, were left out. Each relaxed hop was traced from end to end, in steps that move no atom by more than about 1 Å, so a short one may have no points but its ends and its top. No frequencies were calculated. Each energy is a single point on 42 k-points, with a search for lower electronic states, extrapolated from a smearing of 0.15 eV. There the program solves a few k-points and interpolates to the rest, and the search's trials take a coarser mesh. The other methods are such single points on r²SCAN's deciding structures, on 42 k-points, scaled to their own volume of CoSi2: PBEsol (480 eV, lengths × 0.9993) and RPBE (480 eV, lengths × 1.0144). Lengths, charges and moments are r²SCAN's. A route is a chain of hops that carries Cu on without end, at least partly along the named direction, and its migration barrier is its highest point over that defect's lowest form. A guest and its vacancy or extra atom travel together, within about half the cell's width, so routes on which they part are left out. Of the host's atoms only Co was sent from site to site, so forms and routes with antisites weren't sought, though any that turned up count. They could raise or lower the barrier. Each migration barrier counts from the lowest state in its own cell, so where the interface binds the mover it can have a higher one than the crystal and still carry more.", "known_errors": "In random cases without a gap, a second search, twice as hard and on another potential, changed the easiest direction's value by 0.03 eV on average (2% of the mean value), and by over 0.1 eV in 4 of 32, and the other direction's by 0.02 eV on average (1% of the mean value), and by over 0.1 eV in 3 of 32. In tests, mostly of metals' grain boundaries, a new search in a cell of about twice the area changed the easiest direction's value by 0.15 eV on average (8% of the mean value), and by over 0.1 eV in 7 of 12, and the other direction's by 0.13 eV on average (6% of the mean value), and by over 0.1 eV in 3 of 11. One ordered boundary or interface at 0 K isn't a real one, which is more disordered and has many routes. ", "lab_check": "This sort missed its lab check, of activation energies along wires' interfaces. Differences between liners or caps were off by 0.39 eV, or 128% of their measured size. Real liners and caps are often amorphous, and ours are crystals.", "clean_interface": {"method": "r²SCAN", "surface_cells_of_wire_and_partner": [4, 1], "angle_between_their_shortest_lattice_vectors_deg": 0.0, "wire_strain_percent": 0, "partner_principal_strains_percent": [-1.2, -1.2], "wire_thickness_A": 15.3, "partner_thickness_A": 11.9, "wire_atoms_in_a_full_layer": 12, "wire_atoms_added_at_the_interface": 0, "wires_outer_layers": [{"atoms": 12, "spacing_from_the_partners_first_layer_A": 2.38}], "pairs_across_the_interface": {"Co-N": {"shortest_A": 2.93}, "Co-Si": {"shortest_A": 2.3, "within_2.84_A": {"pairs_per_nm2": 6.1, "mean_A": 2.3}}, "Si-N": {"shortest_A": 1.77, "within_2.18_A": {"pairs_per_nm2": 8.2, "mean_A": 1.8}}, "Si-Si": {"shortest_A": 2.6, "within_2.66_A": {"pairs_per_nm2": 6.1, "mean_A": 2.6}}}, "a_layer_of_the_wire": "It has 3 planes, over which its values are means. The outermost plane is 1.64 Å from the partner's first layer.", "work_of_parting_one_layer_within_the_wire_J_m2": 3.13, "found_by": "learned potentials' searches over translations and the number of the wire's formula units, with the lowest forms relaxed in r²SCAN. The orientation and termination were chosen, and the interface was kept sharp."}, "doubts": ["Some of these results are doubtful; see the notes after them."], "in_the_perfect_crystal": [{"defect": "Cu in place of Co, with one Co vacancy", "searched": {"PET-MAD": {"starts": 108, "forms": 39, "paths": 265}, "r²SCAN": {"forms": 9, "paths": 7, "further_tops_looked_at": 4}}, "forms": [{"form": "A", "Cu": {"neighbours_A": {"Si": [2.36, 2.36, 2.37, 2.37, 2.38, 2.38, 2.38, 2.38]}, "next_atom_beyond_those_A": 3.75, "Voronoi_volume_A3": 11.6, "from_the_nearest_Co_site_A": 0.0, "Bader_charge_e": -0.87}, "emptiest_Co_site_before_it_was_emptied": {"neighbours_A": {"Si": [2.3, 2.3, 2.3, 2.3, 2.3, 2.3, 2.3, 2.3]}, "next_atom_beyond_those_A": 3.76, "Voronoi_volume_A3": 10.6}, "nearest_atom_to_that_site_now_A": 2.26, "Cu_to_that_A": 6.51, "over_the_lowest_form_eV": {"r²SCAN": 0.0}}, {"form": "B", "Cu": {"neighbours_A": {"Si": [2.37, 2.37, 2.37, 2.38, 2.38, 2.38, 2.38, 2.38]}, "next_atom_beyond_those_A": 3.71, "Voronoi_volume_A3": 11.7, "from_the_nearest_Co_site_A": 0.0, "Bader_charge_e": -0.78}, "emptiest_Co_site_before_it_was_emptied": {"neighbours_A": {"Si": [2.3, 2.3, 2.3, 2.3, 2.3, 2.3, 2.3, 2.3]}, "next_atom_beyond_those_A": 3.76, "Voronoi_volume_A3": 10.6}, "nearest_atom_to_that_site_now_A": 2.17, "Cu_to_that_A": 3.75, "over_the_lowest_form_eV": {"r²SCAN": 0.05}}, {"form": "C", "Cu": {"neighbours_A": {"Si": [2.38, 2.38, 2.45, 2.45, 2.46, 2.46, 2.46, 2.46], "Co": [2.5, 2.5, 2.56, 2.56]}, "next_atom_beyond_those_A": 4.37, "Voronoi_volume_A3": 10.8, "from_the_nearest_Co_site_A": 2.65, "Bader_charge_e": -0.01}, "emptiest_Co_site_before_it_was_emptied": {"neighbours_A": {"Si": [2.3, 2.3, 2.3, 2.3, 2.3, 2.3, 2.3, 2.3]}, "next_atom_beyond_those_A": 3.76, "Voronoi_volume_A3": 10.6}, "nearest_atom_to_that_site_now_A": 2.26, "Cu_to_that_A": 2.65, "over_the_lowest_form_eV": {"r²SCAN": 1.72}}, {"form": "D", "Cu": {"neighbours_A": {"Si": [2.31, 2.34, 2.35, 2.35, 2.36, 2.39, 2.39], "Co": [2.4]}, "next_atom_beyond_those_A": 3.67, "Voronoi_volume_A3": 11.4, "from_the_nearest_Co_site_A": 0.04, "Bader_charge_e": -0.75, "moment_muB": 0.0}, "antisites": ["Co on Si, 2.3 Å from the empty site", "Si on Co, 3.8 Å from the empty site"], "element_of_the_empty_site": "Co", "emptiest_Co_site_before_it_was_emptied": {"neighbours_A": {"Si": [2.3, 2.3, 2.3, 2.3, 2.3, 2.3, 2.3, 2.3]}, "next_atom_beyond_those_A": 3.76, "Voronoi_volume_A3": 10.6}, "nearest_atom_to_that_site_now_A": 0.09, "Cu_to_that_A": 3.8, "host_atoms_well_off_their_sites": 2, "over_the_lowest_form_eV": {"r²SCAN": 2.29}}], "main_hops": [{"hop": 1, "between_forms": ["B", "C"], "atoms_that_move_A": [["Cu", 2.65]], "Cu_at_the_top": {"neighbours_A": {"Si": [2.19, 2.19, 2.22, 2.22]}, "next_atom_beyond_those_A": 2.68, "Voronoi_volume_A3": 13.6, "Bader_charge_e": -0.44}, "top_over_its_two_ends_eV": {"r²SCAN": [2.12, 0.44]}, "top_over_the_lowest_form_eV": {"r²SCAN": 2.17}}, {"hop": 2, "between_forms": ["D", "D"], "atoms_that_move_A": [["Si", 1.87], ["Si", 1.87]], "Si_at_the_top": {"neighbours_A": {"Co": [2.17], "Si": [2.33, 2.33, 2.51, 2.55, 2.6, 2.72]}, "next_atom_beyond_those_A": 3.04, "Voronoi_volume_A3": 14.0, "Bader_charge_e": -0.02}, "top_over_its_two_ends_eV": {"r²SCAN": [0.39, 0.39]}, "top_over_the_lowest_form_eV": {"r²SCAN": 2.68}}], "lowest_route_in_any_direction": {"hops_in_a_repeat": 11, "repeat_A": 3.76, "highest_hop": 2, "migration_barrier_eV": {"r²SCAN": 2.68, "PBEsol": 2.51, "RPBE": 2.15}}}], "at_the_interface": [{"defect": "Cu in place of Co, with one Co vacancy", "searched": {"PET-MAD": {"starts": 272, "forms": 86, "paths": 380}, "r²SCAN": {"forms": 16, "paths": 14, "further_tops_looked_at": 12}}, "forms": [{"form": "A", "Cu": {"height_A": -1.56, "neighbours_A": {"Si": [2.3, 2.3, 2.32, 2.36, 2.37, 2.4, 2.47]}, "next_atom_beyond_those_A": 3.28, "Voronoi_volume_A3": 13.1, "from_the_nearest_Co_site_A": 0.35, "Bader_charge_e": -0.67}, "emptiest_Co_site_before_it_was_emptied": {"height_A": -1.49, "neighbours_A": {"Si": [2.24, 2.24, 2.27, 2.3, 2.3, 2.35, 2.36, 2.42]}, "next_atom_beyond_those_A": 2.93, "Voronoi_volume_A3": 10.7}, "nearest_atom_to_that_site_now_A": 2.17, "Cu_to_that_A": 3.18, "over_the_lowest_form_eV": {"r²SCAN": 0.0}}, {"form": "B", "Cu": {"height_A": -1.55, "neighbours_A": {"Si": [2.28, 2.32, 2.42, 2.43, 2.46, 2.49, 2.57, 2.59], "Co": [2.54], "N": [2.87]}, "next_atom_beyond_those_A": 3.25, "Voronoi_volume_A3": 12.1, "from_the_nearest_Co_site_A": 0.33, "Bader_charge_e": -0.42}, "emptiest_Co_site_before_it_was_emptied": {"height_A": -1.49, "neighbours_A": {"Si": [2.24, 2.24, 2.27, 2.3, 2.3, 2.35, 2.36, 2.42]}, "next_atom_beyond_those_A": 2.93, "Voronoi_volume_A3": 10.7}, "nearest_atom_to_that_site_now_A": 1.76, "Cu_to_that_A": 3.55, "host_atoms_well_off_their_sites": 1, "over_the_lowest_form_eV": {"r²SCAN": 1.07}}, {"form": "C", "Cu": {"height_A": -0.48, "neighbours_A": {"N": [2.12, 2.76], "Si": [2.19, 2.21, 2.21, 2.36, 2.44, 2.72], "Co": [2.43, 2.69]}, "next_atom_beyond_those_A": 3.1, "Voronoi_volume_A3": 11.4, "from_the_nearest_Co_site_A": 2.09, "Bader_charge_e": -0.44}, "emptiest_Co_site_before_it_was_emptied": {"height_A": -1.49, "neighbours_A": {"Si": [2.24, 2.24, 2.27, 2.3, 2.3, 2.35, 2.36, 2.42]}, "next_atom_beyond_those_A": 2.93, "Voronoi_volume_A3": 10.7}, "nearest_atom_to_that_site_now_A": 2.09, "Cu_to_that_A": 4.34, "over_the_lowest_form_eV": {"r²SCAN": 1.77}}, {"form": "D", "Cu": {"height_A": -0.21, "neighbours_A": {"N": [1.99], "Si": [2.17, 2.23, 2.27, 2.35], "Co": [2.39]}, "next_atom_beyond_those_A": 2.77, "Voronoi_volume_A3": 11.3, "from_the_nearest_Co_site_A": 2.26, "Bader_charge_e": -0.31}, "emptiest_Co_site_before_it_was_emptied": {"height_A": -1.49, "neighbours_A": {"Si": [2.24, 2.24, 2.27, 2.3, 2.3, 2.35, 2.36, 2.42]}, "next_atom_beyond_those_A": 2.93, "Voronoi_volume_A3": 10.7}, "nearest_atom_to_that_site_now_A": 1.98, "Cu_to_that_A": 3.04, "host_atoms_well_off_their_sites": 1, "over_the_lowest_form_eV": {"r²SCAN": 2.16}}], "main_hops": [{"hop": 1, "between_forms": ["B", "D"], "atoms_that_move_A": [["Cu", 3.06]], "Cu_at_the_top": {"height_A": -0.94, "neighbours_A": {"N": [1.92], "Si": [2.18, 2.21]}, "next_atom_beyond_those_A": 2.48, "Voronoi_volume_A3": 12.6}, "top_over_its_two_ends_eV": {"r²SCAN": [2.17, 1.08]}, "top_over_the_lowest_form_eV": {"r²SCAN": 3.24}}, {"hop": 2, "between_forms": ["D", "C"], "atoms_that_move_A": [["Co", 2.65]], "Co_at_the_top": {"height_A": -2.39, "neighbours_A": {"Si": [2.17, 2.21, 2.24, 2.32, 2.7], "Cu": [2.56], "Co": [2.78, 2.78, 2.82]}, "next_atom_beyond_those_A": 3.14, "Voronoi_volume_A3": 13.1, "Bader_charge_e": -0.43, "moment_muB": 0.69}, "top_over_its_two_ends_eV": {"r²SCAN": [1.31, 1.7]}, "top_over_the_lowest_form_eV": {"r²SCAN": 3.47}}], "lowest_route_along_[-101]": {"highest_hop": 2, "migration_barrier_eV": {"r²SCAN": 3.47, "PBEsol": 3.15, "RPBE": 2.97}}, "lowest_route_along_[1-21]": {"highest_hop": 2, "migration_barrier_eV": {"r²SCAN": 3.47, "PBEsol": 3.15, "RPBE": 2.97}}}], "result": {"in the perfect crystal": {"migration_barrier_eV": {"r²SCAN": 2.68, "PBEsol": 2.51, "RPBE": 2.15}}, "along [-101]": {"migration_barrier_eV": {"r²SCAN": 3.47, "PBEsol": 3.15, "RPBE": 2.97}}, "along [1-21]": {"migration_barrier_eV": {"r²SCAN": 3.47, "PBEsol": 3.15, "RPBE": 2.97}}, "segregation_energy_eV_negative_if_bound": {"r²SCAN": -0.37, "PBEsol": -0.32, "RPBE": -0.32}, "easiest_top_over_the_lowest_state_in_the_perfect_crystal_eV": {"r²SCAN": 3.1, "PBEsol": 2.83, "RPBE": 2.65}, "easiest_direction_less_the_perfect_crystal_eV": {"r²SCAN": 0.79, "PBEsol": 0.64, "RPBE": 0.82}, "agreement": "The methods agree on the sign. In r²SCAN, PBEsol and RPBE the migration barrier is higher along the interface. They span 0.18 eV, or 22% of the largest.", "with_the_segregation_energy_counted": {"about": "That difference plus the segregation energy is the change in the activation energy of the flux that this defect carries, while it's dilute and in equilibrium with the perfect crystal. A strongly bound one soon fills its sites, and then gains less. Another defect may carry more.", "easiest_direction_less_the_perfect_crystal_eV": {"r²SCAN": 0.42, "PBEsol": 0.32, "RPBE": 0.5}, "agreement": "The methods agree on the sign. In r²SCAN, PBEsol and RPBE that flux has a higher activation energy along the interface. They span 0.18 eV, or 36% of the largest."}, "log10_rates": {"about": "The common logarithm of (kT/h) exp(−E/kT), per second, with that migration barrier as E. The prefactor is assumed, and entropies and correlation are left out, so it may be off by a few powers of ten. It's for a defect that is already there.", "at_100_C": {"easiest direction": {"r²SCAN": -34.0, "PBEsol": -29.7, "RPBE": -27.2, "spread": 6.8}, "perfect crystal": {"r²SCAN": -23.3, "PBEsol": -21.0, "RPBE": -16.1, "spread": 7.2}}, "at_400_C": {"easiest direction": {"r²SCAN": -12.8, "PBEsol": -10.4, "RPBE": -9.1, "spread": 3.7}, "perfect crystal": {"r²SCAN": -6.9, "PBEsol": -5.6, "RPBE": -2.9, "spread": 4.0}}}}, "structures": {"of": "Cu in place of Co, with one Co vacancy, at the interface, relaxed in r²SCAN", "cell_A": [[7.5171, 0.0, 0.0], [-3.7586, 6.51, 0.0], [3.7586, -2.17, 27.2728]], "interface_at_z_A": 13.64, "symbols": "Si Si Si Si Si Si Si Si Si Si Si N N N N Si Si Si N N N N Co Co Co Co Si Si Si Si Si Si Si Si Si Si Si Si Si Si Si Si Si Si Si Si Si Si Si Si Si Si Si Si Si Si Si Si Si Si Si N N N N Si Si Si N N N N Si Si Si N N N N Si Si Si N N N N Si Si Si N N N N Si Si Si N N N N Co Co Co Co Co Co Co Co Co Co Co Co Co Co Cu", "lowest_form_A": [[5.54, -0.91, 26.28], [3.76, 2.17, 26.64], [9.3, -1.26, 26.28], [7.71, 2.17, 26.28], [0.17, 2.18, 0.62], [-1.96, 5.28, 0.62], [3.76, 2.17, 0.52], [1.78, 5.57, 0.62], [7.67, 2.65, 23.22], [5.14, -1.19, 23.22], [9.73, -1.46, 23.22], [-0.0, 4.34, 23.22], [6.12, 1.93, 23.26], [2.78, 4.34, 23.26], [2.37, 0.25, 23.26], [3.59, 3.98, 24.78], [2.27, 1.12, 24.78], [5.4, 1.41, 24.78], [3.76, 2.17, 24.77], [8.94, -1.88, 24.66], [8.43, 2.18, 24.66], [5.17, -0.29, 24.66], [-0.0, 4.34, 27.21], [9.51, 0.84, 27.04], [7.25, -2.15, 27.04], [5.78, 1.31, 27.04], [3.7, -0.02, 2.11], [1.92, 3.26, 2.11], [7.51, -0.04, 2.2], [5.64, 3.17, 2.1], [1.89, 1.02, 3.68], [-0.01, 4.3, 3.65], [5.64, 1.07, 3.65], [3.72, 4.3, 3.66], [1.86, 5.36, 5.18], [3.74, 2.09, 5.18], [-1.9, 5.35, 5.18], [-0.01, 2.09, 5.18], [3.74, -0.09, 6.73], [1.87, 3.18, 6.75], [7.5, -0.08, 6.73], [5.63, 3.17, 6.7], [3.77, 4.23, 8.23], [5.61, 0.95, 8.21], [-0.02, 4.22, 8.23], [1.85, 0.99, 8.27], [1.86, 5.35, 9.73], [3.76, 2.06, 9.69], [-1.96, 5.26, 9.78], [0.02, 2.04, 9.8], [5.67, 2.97, 11.27], [7.47, -0.16, 11.35], [1.98, 3.11, 11.33], [3.58, -0.3, 11.28], [3.54, 4.19, 12.81], [5.75, 1.08, 13.14], [-0.03, 4.19, 12.45], [1.91, 0.74, 12.88], [0.18, 2.58, 14.41], [5.27, -0.91, 14.46], [5.89, 5.11, 14.37], [0.1, 4.46, 14.27], [6.1, 2.03, 14.61], [2.83, 4.48, 14.42], [2.31, 0.3, 14.53], [3.58, 3.95, 15.89], [2.36, 1.23, 15.95], [5.29, 1.58, 16.02], [3.73, 2.25, 15.92], [5.17, 4.6, 15.89], [0.98, 2.24, 15.92], [5.14, -0.14, 16.0], [0.19, 2.7, 17.4], [5.14, -1.1, 17.42], [5.94, 5.07, 17.37], [0.0, 4.4, 17.36], [6.14, 2.0, 17.45], [2.78, 4.42, 17.37], [2.35, 0.27, 17.39], [3.56, 3.91, 18.84], [2.38, 1.18, 18.87], [5.33, 1.53, 18.9], [3.75, 2.2, 18.86], [5.13, 4.61, 18.83], [0.99, 2.19, 18.85], [5.16, -0.18, 18.88], [7.72, 2.66, 20.32], [5.13, -1.13, 20.32], [9.7, -1.47, 20.3], [-0.0, 4.36, 20.3], [6.14, 1.96, 20.35], [2.77, 4.37, 20.32], [2.36, 0.24, 20.32], [3.57, 3.88, 21.79], [2.38, 1.16, 21.8], [5.32, 1.49, 21.8], [3.75, 2.18, 21.8], [5.13, 4.6, 21.77], [0.98, 2.17, 21.78], [5.16, -0.22, 21.78], [-1.9, 5.34, 2.88], [0.05, 2.14, 2.87], [1.84, 5.42, 2.87], [3.75, 2.13, 2.87], [-0.01, 4.26, 5.95], [1.86, 1.01, 5.98], [3.74, 4.26, 5.95], [5.62, 1.01, 5.94], [1.88, 3.2, 9.09], [3.72, -0.13, 9.06], [5.66, 3.1, 9.0], [7.48, -0.11, 9.05], [0.18, 1.99, 12.18], [5.43, 5.07, 12.14], [3.83, 1.85, 12.08]], "top_of_the_easiest_route_A": [[5.54, -0.91, 26.28], [3.76, 2.17, 26.64], [9.3, -1.26, 26.28], [7.71, 2.17, 26.28], [0.17, 2.18, 0.62], [-1.96, 5.28, 0.62], [3.76, 2.17, 0.52], [1.78, 5.57, 0.62], [7.67, 2.65, 23.22], [5.14, -1.19, 23.22], [9.73, -1.46, 23.22], [-0.0, 4.34, 23.22], [6.12, 1.93, 23.26], [2.78, 4.34, 23.26], [2.37, 0.25, 23.26], [3.59, 3.98, 24.78], [2.27, 1.12, 24.78], [5.4, 1.41, 24.78], [3.76, 2.17, 24.77], [8.94, -1.88, 24.66], [8.43, 2.18, 24.66], [5.17, -0.29, 24.66], [-0.0, 4.34, 27.21], [9.51, 0.84, 27.04], [7.25, -2.15, 27.04], [5.78, 1.31, 27.04], [3.7, -0.02, 2.1], [1.92, 3.25, 2.1], [7.5, -0.04, 2.19], [5.63, 3.16, 2.1], [1.88, 1.01, 3.65], [-0.01, 4.29, 3.6], [5.64, 1.06, 3.65], [3.72, 4.29, 3.64], [1.88, 5.36, 5.15], [3.74, 2.08, 5.18], [-1.9, 5.35, 5.14], [-0.02, 2.1, 5.14], [3.72, -0.08, 6.66], [1.86, 3.18, 6.65], [7.48, -0.1, 6.75], [5.64, 3.18, 6.65], [3.8, 4.23, 8.19], [5.61, 0.96, 8.2], [-0.0, 4.25, 8.12], [1.81, 0.98, 8.21], [1.71, 5.37, 9.54], [3.83, 2.08, 9.64], [-1.89, 5.29, 9.72], [-0.01, 2.01, 9.7], [5.82, 3.28, 11.21], [7.49, 0.14, 11.68], [1.8, 2.61, 11.05], [3.63, -0.02, 11.23], [4.1, 4.3, 13.04], [5.63, 1.06, 13.03], [0.27, 4.38, 12.21], [2.0, 0.88, 12.89], [0.31, 2.66, 14.5], [5.22, -0.89, 14.44], [5.81, 5.01, 14.49], [-0.01, 4.47, 14.17], [6.28, 1.92, 14.5], [2.83, 4.51, 14.51], [2.21, 0.2, 14.51], [3.56, 3.9, 15.97], [2.38, 1.18, 15.93], [5.37, 1.56, 15.94], [3.77, 2.2, 15.84], [5.16, 4.52, 16.01], [1.05, 2.27, 16.01], [5.13, -0.15, 15.99], [0.21, 2.69, 17.44], [5.14, -1.1, 17.42], [5.95, 5.05, 17.43], [0.01, 4.39, 17.38], [6.16, 1.98, 17.42], [2.78, 4.39, 17.42], [2.35, 0.25, 17.4], [3.56, 3.9, 18.88], [2.39, 1.17, 18.87], [5.34, 1.52, 18.88], [3.76, 2.2, 18.85], [5.13, 4.6, 18.88], [1.0, 2.18, 18.89], [5.16, -0.18, 18.88], [7.72, 2.66, 20.34], [5.14, -1.13, 20.33], [9.71, -1.47, 20.33], [0.0, 4.36, 20.31], [6.14, 1.96, 20.34], [2.77, 4.37, 20.34], [2.37, 0.24, 20.33], [3.57, 3.88, 21.8], [2.38, 1.16, 21.8], [5.32, 1.49, 21.8], [3.76, 2.18, 21.8], [5.13, 4.6, 21.78], [0.98, 2.16, 21.78], [5.16, -0.22, 21.78], [-1.91, 5.34, 2.85], [0.04, 2.13, 2.85], [1.84, 5.42, 2.86], [3.75, 2.12, 2.88], [-0.01, 4.27, 5.88], [1.82, 1.0, 5.95], [3.75, 4.27, 5.93], [5.63, 1.0, 5.95], [1.91, 3.19, 8.95], [3.66, -0.1, 8.98], [5.72, 3.13, 8.96], [7.46, -0.19, 9.29], [3.95, 2.15, 11.94], [2.79, 4.57, 11.25], [5.87, -3.42, 13.22]]}, "notes_on_the_results": {"doubts": ["For Cu in place of Co, with one Co vacancy, at the interface: its route along [-101] passes a form with an atom on another element's site, and such routes weren't sought systematically.", "For Cu in place of Co, with one Co vacancy, at the interface: its route along [1-21] passes a form with an atom on another element's site, and such routes weren't sought systematically.", "For Cu in place of Co, with one Co vacancy, in the perfect crystal: its route in any direction passes a form with an atom on another element's site, and such routes weren't sought systematically.", "This cell is only 7.5 Å wide, so its energies depend on the coverage. "]}, "run_times": ["search for forms and paths on the learned potential PET-MAD, 2 runs (95 to 115 atoms): 32 to 10,085 s each on 16 vCPUs (AMD EPYC, AMD EPYC 9755).", "r²SCAN relaxations of forms, paths and saddles in the DFT code, 14 runs (95 to 115 atoms): 10 to 123 s each on one H100.", "force constants on the learned potential PET-MAD, from which DFT's optimiser starts, 10 runs (95 to 115 atoms): 31 to 314 s each on 8 vCPUs (AMD EPYC, AMD EPYC 9755, Intel Xeon).", "search for forms and paths on the learned potential PET-MAD, 14 runs (95 to 115 atoms): 3 to 2,590 s each on 8 vCPUs (AMD EPYC, AMD EPYC 9755, Intel Xeon).", "r²SCAN single point, with a search for lower electronic states, in the DFT code, 13 runs (95 to 116 atoms): 340 to 1,661 s each on 8 vCPUs (AMD EPYC, AMD EPYC 9755, Intel Xeon).", "r²SCAN single point, with a search for lower electronic states, in the DFT code, in which at least one calculation stopped for want of memory (115 atoms): 1,135 s on 8 vCPUs (AMD EPYC 9755).", "r²SCAN single point, with a search for lower electronic states, in the DFT code (115 atoms): 55 s on one H100.", "PBEsol stresses of the perfect crystal, for its lattice, in the DFT code (3 atoms): 6 s on 16 vCPUs (AMD EPYC).", "PBEsol single point, with a search for lower electronic states, in the DFT code, 7 runs (95 to 116 atoms): 219 to 715 s each on 8 vCPUs (AMD EPYC, AMD EPYC 9755).", "RPBE stresses of the perfect crystal, for its lattice, in the DFT code (3 atoms): 6 s on 16 vCPUs (AMD EPYC).", "RPBE single point, with a search for lower electronic states, in the DFT code, 7 runs (95 to 116 atoms): 174 to 705 s each on 8 vCPUs (AMD EPYC, AMD EPYC 9755).", "r²SCAN relaxations of forms, paths and saddles in the DFT code, 10 runs (95 atoms): 182 to 698 s each on 8 vCPUs (AMD EPYC, AMD EPYC 9755, Intel Xeon)."]}